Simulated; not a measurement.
{"material": "rutile TiO₂ with 1 Ba for Ti and 2 interstitial H in 8 formula units, in the lowest arrangement found, stress-free", "wanted": "its energy against competing phases", "series": ["rutile TiO₂ with 1 Ba for Ti in 8 formula units, made neutral, in the lowest arrangement found, stress-free: what makes it neutral changes", "rutile TiO₂ with 1 M for Ti and 2 interstitial H in 8 formula units, in the lowest arrangement found, stress-free: M changes", "rutile TiO₂ with n times 1 Ba for Ti and 2 interstitial H, in the lowest arrangement found, stress-free: the share changes"], "method": "Plane-wave PAW DFT in VASP 6.6.1 (a patched build, r10 and r13), at 0 K and without spin, in a neutral periodic cell, Ti₇BaH₂O₁₆. It has a cutoff of 600 eV, mostly the GW potentials, a correction for Pulay stress, and 16 k-points, moved a quarter of a step off Γ. The learned potential PET-MAD relaxed all 79 distinct arrangements of the added and missing atoms. It then searched for distortions from 222 shaken starts, and PBEsol relaxed its lowest 7 minima and went on from the lowest. The arrangements had two searches, of which the second and longer favoured symmetric ones, and replaced the first only if PBEsol put it 3 meV per formula unit lower. Each functional relaxed the atoms and the lattice itself, and went on downhill wherever a vibration at Γ was unstable, alone or with a strain, whose stiffness was taken from the learned potential. So only distortions with this cell's period were tried. Each other phase has its own search and relaxations, in a cell and on a k-mesh of its own. PBEsol had put another form of the anatase cell, with 1.1% less volume, within 1 meV per formula unit of its own, so r²SCAN+rVV10 and the LDA then relaxed it too. Since the functionals then had different forms of the anatase cell, r²SCAN+rVV10, PBEsol and the LDA each relaxed another functional's form too. That gave no minimum of this phase over 0.5 meV per formula unit below the one that each functional already had, which may be such a form itself. Each functional's values are for the lowest minimum of this phase that it reached, to within 0.5 meV per formula unit, and any force constants that it takes from PBEsol are for PBEsol's own relaxation of that form or of its start. HSE06's energies are for the r²SCAN+rVV10 structures, as PBEsol's on a fine k-mesh plus the hybrid's change from it on a coarse one.", "definitions": "A formula unit is that of the undoped host, TiO₂, with its share of any added or missing atoms. Energies have no zero-point or thermal part, and no surfaces. A cell's framework is the bonds of the cations on Ti's sites, up to 1.3 times each one's mean length. The cell counts as its phase while it keeps most of the ideal framework's bonds, gains few others, and keeps roughly its shape, so it may be tilted, distorted, or rebuilt around a dopant. Coordinations are Hoppe's effective ones.", "known_errors": ["Against measurements, where the first method is judged by marks that were set beforehand.", "The enthalpy from undoped rutile to anatase, brookite and α-PbO₂-type TiO₂, in r²SCAN+rVV10, PBEsol, the LDA and HSE06: 3 changes are off by 169%, 287%, 240% and 305% of their mean size (mark 50%); the sign is right in 0, 0, 0 and 0 of 3 (mark 100%). That misses.", "Every method here puts undoped anatase, brookite and α-PbO₂-type TiO₂ below rutile, though all three are measured to lie above it.", "In four cases, finer k-meshes moved these energies by up to 1.5 meV per formula unit (6% of that difference), and HSE06's by up to 4 meV (1% of that one).", "A doped cell is one arrangement, and not an average over them. So the arrangement, and the cell's shape, can decide the sign of a change, and of a trend with the share.", "The learned potential slightly favours polar forms. Of the first 135 cells that were searched again from another seed, two ended lower, by 1 and 4 meV per formula unit. "], "doubts": ["Some of these results are doubtful; see the notes after them."], "the anatase phase's energy over the rutile one's, in meV per formula unit": {"r²SCAN+rVV10": -93.4, "PBEsol": -106.5, "LDA": -117.5, "HSE06": -120.7, "methods_agree_on_the_sign": "yes"}, "changes": {"from": "rutile TiO₂, stress-free", "the anatase phase's energy over the rutile one's, in meV per formula unit": {"r²SCAN+rVV10": -89.1, "PBEsol": -43.7, "LDA": -82.9, "HSE06": -29.4, "methods_agree_on_the_sign": "yes"}}, "each_phase_in_r²SCAN+rVV10": {"rutile": {"space_group": "Cm", "a_b_c_A": [5.179, 4.914, 2.991], "volume_per_formula_unit_A3": 37.27, "mean_bond_A_and_coordination": {"Ti": [1.924, 5.2], "Ba": [2.547, 5.8], "H": [0.968, 1.0]}, "framework's_bonds": {"ideal": 48, "lost": 3, "new": 3}, "largest_shift_from_an_ideal_site_A": 0.72, "HSE06_gap_eV": 4.21}, "anatase": {"space_group": "Cm", "a_b_c_A": [3.804, 3.797, 10.659], "volume_per_formula_unit_A3": 38.36, "mean_bond_A_and_coordination": {"Ti": [1.934, 5.6], "Ba": [2.608, 5.9], "H": [0.967, 1.0]}, "framework's_bonds": {"ideal": 48, "lost": 2, "new": 0}, "largest_shift_from_an_ideal_site_A": 1.11, "HSE06_gap_eV": 3.4}}, "notes_on_the_results": {"doubts": ["The rutile cell is partly rebuilt, since its framework has 3 bonds that the ideal phase lacks.", "The anatase cell ends in a different form in each functional, so their values are for different structures, in which some distances differ by about 2.0 Å or more, even at one volume."]}, "run_times": ["a search with the learned potential PET-MAD, 2 runs (26 atoms): 315 to 456 s each on 16 vCPUs (AMD EPYC).", "a search with the learned potential PET-MAD, 2 runs (26 atoms): 266 to 269 s each on 32 vCPUs (Intel Xeon).", "PBEsol relaxation in VASP, 18 runs (26 atoms): 196 to 1,132 s each on 16 vCPUs (AMD EPYC, Intel Xeon).", "PBEsol forces on displaced atoms in VASP, 20 runs (26 atoms): 669 to 3,645 s each on 16 vCPUs (AMD EPYC, Intel Xeon).", "r²SCAN+rVV10 relaxation in VASP, 9 runs (26 atoms): 555 to 1,434 s each on 16 vCPUs (AMD EPYC, Intel Xeon).", "PBEsol permittivity and Born charges by perturbation theory in VASP, 4 runs (26 atoms): 779 to 1,532 s each on 16 vCPUs (AMD EPYC).", "r²SCAN+rVV10 forces on displaced atoms in VASP, 13 runs (26 atoms): 765 to 1,514 s each on 16 vCPUs (AMD EPYC, Intel Xeon).", "LDA relaxation in VASP, 5 runs (26 atoms): 176 to 672 s each on 16 vCPUs (AMD EPYC, Intel Xeon).", "LDA forces on displaced atoms in VASP, 11 runs (26 atoms): 91 to 1,186 s each on 16 vCPUs (AMD EPYC, Intel Xeon).", "r²SCAN+rVV10 relaxation under constant forces in VASP, 2 runs (26 atoms): 1,620 to 1,724 s each on 16 vCPUs (AMD EPYC).", "r²SCAN+rVV10 levels on a fine mesh in VASP (26 atoms): 520 s on 16 vCPUs (AMD EPYC).", "PBEsol relaxation under constant forces in VASP, 2 runs (26 atoms): 362 to 372 s each on 16 vCPUs (AMD EPYC).", "PBEsol levels on a fine mesh in VASP, 3 runs (26 atoms): 245 to 470 s each on 16 vCPUs (AMD EPYC).", "LDA permittivity and Born charges by perturbation theory in VASP (26 atoms): 1,211 s on 16 vCPUs (AMD EPYC).", "LDA relaxation under constant forces in VASP, 2 runs (26 atoms): 295 to 324 s each on 16 vCPUs (AMD EPYC).", "LDA levels on a fine mesh in VASP (26 atoms): 280 s on 16 vCPUs (AMD EPYC).", "HSE06 single point in VASP, 2 runs (26 atoms): 765 to 831 s each on 32 vCPUs (AMD EPYC).", "dielectric-dependent hybrid single point in VASP (26 atoms): 588 s on 32 vCPUs (Intel Xeon).", "a relaxation with the learned potential PET-MAD (26 atoms): 54 s on 8 vCPUs (AMD EPYC)."]}